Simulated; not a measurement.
{"formula": "Sr6Bi2AsP", "space_group": "P2_1/c", "property": "surface energy and band edges", "of": {"face": "(0 0 1)", "terminations": ["2 Sr, with AsP at 0.65 Å beneath it as cut", "Sr2Bi2, with 2 Sr at 2.18 Å beneath it as cut"]}, "method": {"name": "r²SCAN+rVV10 on a slab", "program": "dft"}, "notes": ["The cut breaks 6.0 Sr–Bi (3.39 to 3.72 Å), 1.5 Sr–As (3.02 Å) and 1.5 Sr–P (2.97 Å) bonds per nm², besides 3.0 Sr–Bi (3.99 to 4.00 Å) contacts, for the two new faces together.", "The slab's two sides differ, so its energy and stress are their means, and any pair of numbers is in the order of the terminations.", "The slab is bare and stoichiometric. A learned potential (PET-OMat) chose its cut.", "The values leave out spin–orbit coupling.", "The remaining notes are on the crystal's structure and ground state.", "Without spin–orbit coupling, the gap in r²SCAN+rVV10 of a compound of Pb, Bi or Po can be far wider than the real one, as it is in PbTe and Bi₂Te₃.", "With spin–orbit coupling a gap in r²SCAN+rVV10 is usually too narrow, so it needn't be nearer the real one than the gap without."], "caution": "Some of these results are doubtful; see the notes after them.", "values": {"mean_surface_energy_J_per_m2": null, "ionisation_energy_eV": null, "electron_affinity_eV": null}, "structure": {"cell": {"a": 7.91, "b": 8.39, "c": 13.8, "beta": 124.96}, "sites": [["Sr", "4e", 0.136, 0.1923, 0.4429], ["Sr", "4e", 0.2541, 0.6968, 0.4422], ["Sr", "4e", 0.3669, 0.0479, 0.2524], ["Bi", "4e", 0.2286, 0.0711, 0.7499], ["As", "2a", 0, 0, 0], ["P", "2d", 0.5, 0, 0.5]], "relaxed_in": "r²SCAN+rVV10", "starting_structure": "a calculated one from the Alexandria database", "slab": {"atoms": 40, "thickness_A": 22.6, "surface_cell": {"a": 7.91, "b": 8.39, "gamma": 90.0}}}, "ground_state": {"method": "r²SCAN+rVV10", "program": "dft", "energy_above_hull_meV_per_atom": 4, "magnetic_order": "none"}, "notes_on_the_results": {"notes": ["As cut, the slab has an electric field inside, from a polar cut or from charge that passes between its sides, and it wasn't relaxed. Another termination of this face needn't have one. Such a field tilts a slab's levels, and makes its energy depend on its thickness. So its figures are unreliable, and none is given as a value."], "on_the_method": {"known_error": "None applies, since it gives no value."}}, "run_times": {"this_property": ["The learned potential PET-OMat, first guess at the structure, which DFT may not use (20 atoms): 7 s on 4 vCPUs (Intel Xeon).", "The learned potential PET-OMat, screening and relaxations of candidate slabs, 3 runs (at most 128 atoms): from 66 s (1 face) to 9.6 min (14 faces) on 16 vCPUs (AMD EPYC), summing to 12 min.", "r²SCAN+rVV10 relaxation in a fixed cell, 6 runs (cell with vacuum): from 24 s (20 atoms, 6 k-points, 5 steps) to 84 s (60 atoms, 6 k-points, 4 steps) on 16 vCPUs (AMD EPYC), summing to 5.3 min.", "r²SCAN+rVV10 single point, 15 runs: from 10 s (20 atoms, 3×3×3 k-mesh) to 93 s (60 atoms, 12 k-points, cell with vacuum) on 16 vCPUs (AMD EPYC), summing to 9.7 min.", "r²SCAN+rVV10 single point (20 atoms, 6 k-points, cell with vacuum): 23 s on 4 vCPUs (AMD EPYC).", "r²SCAN+rVV10 single point with band energies, 4 runs: from 8 s (20 atoms, 24 k-points, bands at 1 k-point) to 2.8 min (60 atoms, 12 k-points, bands at 17 k-points, cell with vacuum) on 16 vCPUs (AMD EPYC), summing to 6.9 min.", "r²SCAN+rVV10 single point with band energies (20 atoms, 12 k-points, bands at 1 k-point): 21 s on 4 vCPUs (AMD EPYC).", "HSE06 single point with band energies (20 atoms, 18 k-points, bands at 1 k-point): 26 s on 32 vCPUs (AMD EPYC).", "HSE06 single point, 3 runs (cell with vacuum): from 67 s (20 atoms, 6 k-points) to 3.6 min (40 atoms, 6 k-points) on 16 vCPUs (AMD EPYC), summing to 6.4 min.", "Together these used 11 vCPU-hours.", "These runs were for 4 cuts of its faces together."]}}